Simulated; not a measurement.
{"formula": "Y3Si5ON9", "space_group": "Pbcm", "property": "relaxed structure and formation energy", "method": {"name": "r²SCAN", "program": "dft", "known_error": "On compounds other than oxides and halides in our tests, it missed measured formation enthalpies by 0.06 eV per atom and volumes by 1.6% on average. Its competing phases and elements may have used any of our builds. Put on one zero, their energies agreed within 0.13 meV per atom in nine of ten, but about one magnetic run in fifty ended in another state."}, "notes": ["A learned potential took the relaxation's first steps, and DFT finished it. No distortion of lower symmetry was looked for, except any that an order of spins or orbitals brings, so the crystal may be unstable against one.", "The hull is built from a list of measured and predicted phases of these elements, in the same method. Most of those were relaxed by a learned potential and then loosely by DFT, which in a few left the potential's cell as it was.", "In our tests the cohesive energies of 22 transition metals missed by 0.4 eV per atom on average, and a compound carries its elements' errors in proportion.", "A label such as Y1 counts that element's sites, in the structure's order.", "Our list of phases has no other structure of this formula, so none was compared.", "The gap in r²SCAN is typically 20 to 30% too narrow, by our tests."], "values": {"formation_energy_eV_per_atom": -1.765, "energy_above_hull_meV_per_atom": 0, "cohesive_energy_eV_per_atom": 6.3, "band_gap_eV": 2.98, "gap_is_direct": false, "least_direct_gap_eV": 3.47, "density_g_per_cm3": 4.26, "volume_Å3_per_atom": 11.9, "magnetic_order": "none", "dimensions_of_bonding": 3, "is_polar": false, "nearest_neighbours_Å": {"Si–N": 1.66, "Si–O": 1.66, "Y–N": 2.33, "Y–O": 2.34}, "neighbours": {"Y1": "1 O at 2.34 Å, 7 N (5 at 2.44 to 2.57 and 2 at 2.90 Å) and 1 Si at 2.90 Å", "Y2": "6 N (5 at 2.33 to 2.45 and 1 at 2.81 Å) and 1 O at 2.54 Å", "Si1 and Si4": "4 N at 1.72 to 1.77 Å [SiN₄ tetrahedron, angles 101 to 118°]", "Si2": "1 O at 1.66 Å and 3 N (1 at 1.70 and 2 at 1.72 Å) [SiON₃ tetrahedron, angles 103 to 115°]", "Si3": "4 N (1 at 1.66, 2 at 1.73 and 1 at 1.75 Å) and 1 Y at 2.90 Å [SiN₄ tetrahedron]", "O": "1 Si at 1.66 Å and 3 Y (1 at 2.34 and 2 at 2.54 Å)", "N1": "2 Si at 1.73 Å (180° apart) and 2 Y at 2.45 Å", "N2": "3 Si (1 at 1.75 and 2 at 1.77 Å) and 1 Y at 2.57 Å", "N3": "2 Si at 1.66 and 1.70 Å (151° apart) and 2 Y at 2.33 Å", "N4 and N5": "2 Si at 1.72 to 1.75 Å (120 to 122° apart) and 2 Y at 2.36 to 2.53 Å", "N6": "2 Si at 1.72 and 1.73 Å (125° apart) and 3 Y (1 at 2.37, 1 at 2.81 and 1 at 2.90 Å)"}, "shortest_distances_of_other_pairs_Å": {"Si–Si": 2.98, "Y–Y": 3.7}, "lowest_mixture_of_other_formulas": [{"formula": "Y3Si6N11", "space_group": "P4bm", "share_of_atoms": 0.864, "formation_energy_eV_per_atom": -1.534, "structure_is_from": "the Materials Project"}, {"formula": "Y2O3", "space_group": "Ia-3", "share_of_atoms": 0.093, "formation_energy_eV_per_atom": -3.871, "structure_is_from": "the Materials Project"}, {"formula": "Si3N4", "space_group": "P6_3/m", "share_of_atoms": 0.043, "formation_energy_eV_per_atom": -1.283, "structure_is_from": "the Materials Project"}], "energy_above_that_mixture_meV_per_atom": -26}, "measured": ["Measured at 150 K: a = 4.970 Å, b = 16.119 Å and c = 10.628 Å (Liddell and Thompson, Journal of Materials Chemistry, 2001; COD 7204017). The relaxed volume is 0.6% larger. In the measured cell, the relaxed fractional coordinates put every atom within 0.03 Å of its measured place.", "Measured: band gap 4.0 eV (powder).", "Measured: volume 11.82 Å³/atom (150 K, diffraction)."], "structure": {"cell": {"a": 4.974, "b": 16.15, "c": 10.664}, "sites": [["Y", "4d", 0.2961, 0.204, 0.25], ["Y", "8e", 0.3375, 0.0999, 0.5713], ["Si", "4c", 0.8176, 0.25, 0], ["Si", "4d", 0.2511, 0.83, 0.25], ["Si", "4d", 0.3901, 0.027, 0.25], ["Si", "8e", 0.1042, 0.5762, 0.1037], ["O", "4d", 0.0818, 0.3329, 0.25], ["N", "4a", 0, 0, 0], ["N", "4d", 0.0588, 0.0629, 0.25], ["N", "4d", 0.404, 0.9242, 0.25], ["N", "8e", 0.0231, 0.1706, 0.056], ["N", "8e", 0.3895, 0.7176, 0.621], ["N", "8e", 0.4471, 0.5676, 0.1203]], "relaxed_in": "r²SCAN", "before_relaxation": {"source": "a measured one from the Crystallography Open Database", "space_group": "Pbcm", "cell": {"a": 4.97, "b": 16.119, "c": 10.628}, "sites": [["Y", "4d", 0.2971, 0.2038, 0.25], ["Y", "8e", 0.3344, 0.1003, 0.5726], ["Si", "4c", 0.8176, 0.25, 0], ["Si", "4d", 0.2476, 0.8305, 0.25], ["Si", "4d", 0.3888, 0.0272, 0.25], ["Si", "8e", 0.1056, 0.5765, 0.1038], ["O", "4d", 0.0848, 0.3338, 0.25], ["N", "4a", 0, 0, 0], ["N", "4d", 0.0584, 0.0625, 0.25], ["N", "4d", 0.4039, 0.9241, 0.25], ["N", "8e", 0.0237, 0.1707, 0.0566], ["N", "8e", 0.3889, 0.7173, 0.6204], ["N", "8e", 0.4485, 0.5682, 0.1202]]}}, "notes_on_the_results": {"notes": ["Through its 1 O and 7 N, Y1 shares a face with 1 Si, edges with 4 Y and 3 Si, and corners with 2 Y and 7 Si. Through its 1 O and 6 N, Y2 shares edges with 4 Y and 4 Si, and corners with 2 Y and 5 Si. Through its 0 to 1 O and 3 to 4 N, each Si shares a face with 0 to 1 Y, edges with 0 to 3 Y, and corners with 2 to 8 Y and 3 to 5 Si (Si–N–Si 118 to 180°).", "The formation energy is relative to hcp Y (ferromagnetic in r²SCAN, unlike the real metal; the moments lower that metal by about 40 meV per Y atom), diamond Si, O₂ molecules and N₂ molecules.", "The relaxed crystal is itself among the listed phases, one from the Materials Project, and the Materials Project or the COD lists a sample in its space group.", "No moments survive from a start with parallel spins.", "The band gap is indirect, from the zone-boundary point k = (0.5, 0, 0) to Γ. The least direct gap lies at Γ. Here k is in the reciprocal axes of the conventional cell."]}, "run_times": {"relaxation_and_ground_state": ["The learned potential PET-MAD, first guess at the structure, which DFT may not use (72 atoms): 21 s on 4 vCPUs (AMD EPYC).", "r²SCAN single point, 2 runs (72 atoms): 33 s (48 k-points) and 40 s (16 k-points, spin-polarised) on 16 vCPUs (AMD EPYC).", "r²SCAN relaxation (72 atoms, 16 k-points, 5 steps): 27 s on 16 vCPUs (AMD EPYC).", "r²SCAN single point with band energies, 2 runs (72 atoms, 16 k-points): 27 s (bands at 8 k-points) and 36 s (bands at 39 k-points) on 16 vCPUs (AMD EPYC).", "Together these used 45 vCPU-minutes."]}}